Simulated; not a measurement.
{"formula": "LaCu3Ni4O12", "space_group": "Im-3", "property": "magnetic moments under pressure", "method": {"name": "r²SCAN+U (U = 2.4 eV on Ni), from cells of slightly less and more volume with the shape and atoms relaxed, at 0 K", "program": "dft", "known_error": "In our tests of r²SCAN on three strongly magnetic metals, the net moment's fall with pressure was within 12% of the measured one in two of them, but three times too small in YFe₂, and in 29 crystals whose d ln m/d ln V was 1 or more, another meta-GGA found no magnetic order in half, and typically differed by a factor of two in the rest."}, "notes": ["The remaining notes are on the crystal's structure and ground state.", "r²SCAN+U can choose the wrong magnetic order, or give one to a crystal that really has none."], "caution": "The crystal's structure or ground state is in some doubt; see the notes after the results.", "structure": {"cell": {"a": 7.254}, "sites": [["La", "2a", 0, 0, 0], ["Cu", "6b", 0, 0.5, 0.5], ["Ni", "8c", 0.25, 0.25, 0.25], ["O", "24g", 0, 0.1734, 0.313]], "relaxed_in": "r²SCAN+U (U = 2.4 eV on Ni)", "starting_structure": "a calculated one from the Alexandria database"}, "values": {"log_moment_slope_with_log_volume": 1.66, "hydrostatic_bulk_modulus_GPa": 197}, "ground_state": {"method": "r²SCAN+U", "program": "dft", "energy_above_hull_meV_per_atom": 0, "magnetic_order": "ferromagnetic"}, "notes_on_the_results": {"notes": ["With 2% less and more volume (steps of 0.02 in ln V), and the shape and atoms relaxed, in the same magnetic order, the pressure changes by +4.15 and −3.75 GPa, which is a bulk modulus of 197 GPa.", "The integral of the spin density's size, which is 0.32 μB per atom, changes by −3.22% when squeezed and by +3.41% when stretched, so d ln m/d ln V is 1.66. The net moment doesn't change.", "The remaining notes are on the crystal's structure and ground state.", "The Ni ions lie on a symmetry axis and, by a rough count from the net moment, may have their d level partly filled, and no run started from a Jahn–Teller distortion that alternates from ion to ion. So r²SCAN+U could have missed a gap that needs such a distortion, or an order of the orbitals or charges.", "The crystal comes out as a metal with its U, which suits insulators: a U favours moments, and an order of charges or orbitals that would open a gap can be missed."]}, "run_times": {"this_property": ["r²SCAN+U relaxation in a fixed cell, 3 runs (20 atoms, 8×8×8 k-mesh, spin-polarised): from 20 s (2 steps) to 29 s (3 steps) on 16 vCPUs (AMD EPYC), summing to 74 s."]}}